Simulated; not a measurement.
{"formula": "HfGe2O6", "space_group": "C2/c", "property": "point defect", "of": {"defect": "O vacancy", "site": ["O", "8f", 0.134, 0.4913, 0.953]}, "method": {"name": "r²SCAN supercell at one k-point, searched from several starting structures in PBEsol, corrected for its size, and set against HSE06's band edges", "program": "VASP 6.6.1, with our DFT code for the band edges and the permittivity, and pydefect 0.10.1 for the correction", "known_error": "Seven anion vacancies' levels were 0.6 eV from measured ones on average; formation energies were 0.5 eV off for Schottky and Frenkel pairs, nearly all in halides, and a like calculation of neutral oxygen vacancies was 0.8 eV off."}, "notes": ["The remaining notes are on the crystal's structure and ground state.", "The gap in r²SCAN is typically 20 to 30% too narrow, by our tests."], "caution": "Some of these results are doubtful; see the notes after them.", "values": {"host_band_gap_eV": 5.96, "stable_charges": [2, 0, -1, -2], "transition_levels": [{"charges": "+2/0", "above_valence_band_eV": 2.88, "below_conduction_band_eV": 3.09}, {"charges": "0/-1", "above_valence_band_eV": 4.92, "below_conduction_band_eV": 1.04}, {"charges": "-1/-2", "above_valence_band_eV": 5.0, "below_conduction_band_eV": 0.96}], "formation_energy_with_fermi_level_at_valence_band_top_eV": {"+2": -5.28, "0": 0.47, "-1": 5.39, "-2": 10.4}, "formation_energy_with_fermi_level_in_mid_gap_eV": 0.47, "growth_for_these_energies": {"favours_the_defect": "most", "chemical_potentials_from_elements_at_0_K_eV": {"O": -2.73}, "in_equilibrium_with": ["the phases into which the crystal would decompose, in its place", "elemental Ge", "solid GeO₂ from the Materials Project"]}, "opposite_growth": {"chemical_potentials_from_elements_at_0_K_eV": {"O": -1.1}, "in_equilibrium_with": ["the phases into which the crystal would decompose, in its place", "O₂ gas at 1000 K and 1 bar"], "adds_to_formation_energy_eV": 1.63}, "unpaired_electrons": {"+2": 0, "0": 0, "-1": 1, "-2": 0}, "capture_of_a_carrier": {"charge_before": -1, "captures": "hole", "zero_phonon_line_eV": 4.92, "relaxation_energy_eV": 1.18, "mean_phonon_energy_meV": 66, "huang_rhys_factor": null, "classical_barrier_to_nonradiative_capture_eV": 2.96, "emission_peak_if_radiative_eV": 3.74, "emission_width_at_300_K_eV": 0.71}}, "structure": {"cell": {"a": 10.187, "b": 9.296, "c": 5.649, "beta": 109.46}, "sites": [["Hf", "4e", 0, 0.107, 0.25], ["Ge", "8f", 0.2012, 0.417, 0.2505], ["O", "8f", 0.1147, 0.0627, 0.6298], ["O", "8f", 0.134, 0.4913, 0.953], ["O", "8f", 0.1456, 0.2405, 0.2303]], "relaxed_in": "r²SCAN", "starting_structure": "a calculated one from the Alexandria database"}, "ground_state": {"method": "r²SCAN", "program": "our DFT code", "energy_above_hull_meV_per_atom": 63, "magnetic_order": "none"}, "notes_on_the_results": {"notes": ["Charges from +2 to −2 were calculated, in a supercell of 72 atoms whose images lie 10.2 Å apart. There, at one mean-value k-point, away from Γ, VASP relaxed 16 defect structures with PBEsol, and then, with r²SCAN, the best at each charge that the defect held. A relaxation stops, often at its first step in the second functional, once it is predicted to gain under 4 meV more in the first or 8 meV in the second, and that gain is counted. One that runs out of steps may have up to 50 meV left. The size correction (after Kumagai and Oba) uses a static permittivity of 7.5 to 9.1 by axis. Of three sites it is on the one that is lowest at a charge of +2, by 0.84 and 1.47 eV in PBEsol. Its other charges were started only there, and on another site its levels may differ.", "Aligned by the mean electrostatic potential, HSE06's valence-band top lies 0.82 eV below r²SCAN's, and its conduction-band bottom 0.38 eV above r²SCAN's, whose gap is 4.76 eV with the supercell's settings. These values leave out spin–orbit coupling, which hardly changes the ground state's gap. Unless it is said below, a deep level stays put while those edges move, so its depth changes by that edge's shift.", "The level (+2/0) takes more than one electron at once (negative U), and there the charge +1 lies 1.14 eV higher.", "At a charge of +2, one Ge atom nearby moves 1.4 Å away from the site, and then has 4 O at 1.73 to 1.90 Å, while one other Ge atom moves 0.8 Å away from the site. At a charge of 0, its 2 nearest Ge (at first 1.74 Å away) move by 0.2 to 0.4 Å inwards. At a charge of −1, with one unpaired electron and 53% of the atoms' spin on two Ge, its 2 nearest Ge (at first 1.74 Å away) move about 0.25 Å inwards. At a charge of −2, its 2 nearest Ge (at first 1.74 Å away) move by up to 0.2 Å inwards.", "These energies put the crystal 63 meV per atom above its competing phases of other formulas, so it is taken as level with them, which narrows the chemical potentials' range or fixes them.", "At a charge of −1 the defect can capture a hole from the valence-band top, which frees 4.92 eV. The atoms then move, by 6.8 amu^½ Å in mass-weighted distance, and give 1.18 eV to phonons, so the emission peaks at 3.74 eV. Of that relaxation, 0.35 eV is the correction for the cell's size, mostly for the ions' polarisation beyond it. The motion and its forces are only those within the cell. By the forces that set off that motion, the phonons' mean energy is 66 meV, and so the Huang–Rhys factor is 18. That makes the band 0.66 eV wide at half its height in the cold, and 0.71 eV at 300 K. The two states' parabolas cross 3.0 eV up, which is the classical barrier to capture without light. Any error in HSE06's gap passes into these energies. Stiff modes rule the phonons' mean energy, and far softer ones the atoms' motion, so that Huang–Rhys factor can't be trusted. The hole is taken from its band's edge, though by this method it first traps itself in this crystal, by 0.87 eV, which would lower the zero-phonon line by as much. In our tests in GaN, this method's emission peaks were 0.15 to 0.9 eV too low.", "With the Fermi level at the valence-band top, the formation energy is −1.26 eV at a charge of +1. By these runs that charge is never stable.", "O₂ is taken as no richer than at 1000 K and 1 bar, and all else is at 0 K. With the Fermi level less than 2.64 eV above the valence-band top, or less than 0.77 eV below the conduction-band bottom, its energy is below zero, so it would form until it had pushed the Fermi level back. No growth is in equilibrium with so unstable a crystal. Its own atoms' chemical potentials are on average 0.06 eV higher than those that are used, and one element's may be many times that, which would shift the formation energies, but not the levels.", "The charge −1 is stable by only 0.04 eV, which is within this method's error, so it may not be stable at all. Only the nearest neighbours are listed, so longer bonds may be left out. HSE06 often makes so wide a gap too narrow, by a few tenths of an eV or, in the widest, by over 2 eV, so levels may lie further from one edge or both than is given, and one just inside the true gap may be missed. The edges' error also passes into the formation energies of charged states, and of those with a shallow or localised carrier."]}, "run_times": {"this_property": ["Our DFT code, r²SCAN single point (18 atoms, 36 k-points): 16 s on 4 vCPUs (Intel Xeon Platinum 8259CL).", "Our DFT code, HSE06 single point (18 atoms, 24 k-points): 44 s on 16 vCPUs (AMD EPYC).", "Our DFT code, r²SCAN single point with band energies (18 atoms, 75 k-points, bands at 4 k-points): 16 s on 4 vCPUs (AMD EPYC).", "Our DFT code, r²SCAN DFPT Γ-point phonons, permittivity and Born charges with their ground state (18 atoms, 36 k-points, further k-points of its own for the field's response): 46 s on 16 vCPUs (AMD EPYC).", "pydefect, finite-size charge corrections, 17 runs: 2 to 3 s each on 4 vCPUs, summing to 43 s.", "Its runs, timed or not, include those on the perfect crystal, and any on an element, but not those behind its hull of competing phases."]}}